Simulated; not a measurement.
{"formula": "Gd4Au2O9", "space_group": "Pbcn", "property": "magnetic ground state among collinear orders", "method": {"name": "r²SCAN", "program": "dft", "known_error": "On compounds whose moments are Gd's in our tests, it told rightly whether a magnet has a net moment or is an antiferromagnet in 74 of 88, and gave a net moment to 14 of the 68 antiferromagnets. Its competing phases and elements may have used any of our builds. Put on one zero, their energies agreed within 0.13 meV per atom in nine of ten, but about one magnetic run in fifty ended in another state."}, "notes": ["The moments are spins alone, and a site's is that within a sphere whose radius is about 0.4 of its atom's shortest bond.", "A label such as Gd1 counts that element's sites, in the structure's order.", "The values with spin–orbit coupling rest on a further run, with no atom moved and the spins started along c. All the others leave it out.", "The measured crystal that matches it was made under high pressure, and may be only metastable at normal pressure.", "The gap in r²SCAN is typically 20 to 30% too narrow, by our tests."], "caution": "Some of these results are doubtful; see the notes after them.", "values": {"magnetic_order": "antiferromagnetic", "kind_of_order_is_decided_in_this_method": true, "net_moment_μB_per_formula_unit": 0.0, "site_moments_μB": {"Gd1": [6.86, -6.86], "Gd2": [6.86, -6.86]}, "with_spin_orbit": {"sizes_of_spin_moments_μB": {"Gd": 6.83}}, "without_it_on_the_same_k_points": {"sizes_of_spin_moments_μB": {"Gd": 6.86}}, "list_of_orders": [{"order": "the ground state's order (spins opposed in all of the Gd1–Gd1 pairs at 3.59 Å, all of the Gd2–Gd2 pairs at 3.67 Å, all of the Gd1–Gd2 pairs at 3.71 Å, all at 3.75 Å, none at 4.41 Å, none at 4.50 Å and none at 4.63 Å)", "energy_meV_per_magnetic_atom": -2.2}, {"order": "spins opposed in all of the Gd1–Gd1 pairs at 3.59 Å, all of the Gd2–Gd2 pairs at 3.67 Å, 3/4 of the Gd1–Gd2 pairs at 3.71 Å, 3/4 at 3.75 Å, 1/4 at 4.41 Å, 1/4 at 4.50 Å and 1/4 at 4.63 Å", "energy_meV_per_magnetic_atom": -1.9}, {"order": "spins opposed in all of the Gd1–Gd1 pairs at 3.59 Å, all of the Gd2–Gd2 pairs at 3.67 Å, all of the Gd1–Gd2 pairs at 3.71 Å, none at 3.75 Å, all at 4.41 Å, none at 4.50 Å and all at 4.63 Å", "energy_meV_per_magnetic_atom": -1.8}, {"order": "parallel spins", "energy_meV_per_magnetic_atom": 0}]}, "structure": {"cell": {"a": 11.771, "b": 5.966, "c": 11.775}, "sites": [["Gd", "8d", 0.011, 0.2411, 0.0904], ["Gd", "8d", 0.1589, 0.1974, 0.764], ["Au", "8d", 0.2283, 0.4192, 0.5107], ["O", "4c", 0, 0.0228, 0.25], ["O", "8d", 0.0758, 0.3873, 0.5886], ["O", "8d", 0.1143, 0.0631, 0.9458], ["O", "8d", 0.1629, 0.4385, 0.3507], ["O", "8d", 0.1972, 0.1268, 0.1594]], "relaxed_in": "r²SCAN", "starting_structure": "a measured one from the Crystallography Open Database"}, "ground_state": {"method": "r²SCAN", "program": "dft", "energy_above_hull_meV_per_atom": 1}, "notes_on_the_results": {"notes": ["By their coarse meshes of k-points, the list's energies can be several meV off.", "Spins are opposed in all of the Gd1–Gd1 pairs at 3.59 Å and in all of the Gd2–Gd2 pairs at 3.67 Å. The spins form alternating (010) layers, 3.0 Å apart.", "This is the lowest state found from 84 collinear starts. The list's distances and energies, per Gd, are from rougher runs with fewer k-points, on the structure relaxed from parallel spins. With the full k-points, and relaxed only where that promised a gain, this state lies 2.2 meV per Gd below parallel spins. Relaxing this order promised next to no gain, so its structure is the one to which the parallel start relaxed. The list leaves out further states, from −1.8 up."]}}